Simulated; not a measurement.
{"film": "amorphous InGaZnO₄ of low density (4.75 g/cm³)", "defect": "one added H", "method": "Plane-wave PAW DFT in VASP 6.6.1, with the potentials In_d, Ga_d_GW, Zn, O and H, at 450 eV, in a periodic amorphous cell of about 72 metal atoms, made self-consistent at the one k-point (¼, ¼, ¼). Each run begins with a rough one in PBEsol, which in a charged cell gives a BRMIX warning, as it starts from neutral atoms. Every run is a single point at a structure that r²SCAN relaxed in our DFT code, in a cell that a learned potential had quenched. A defect's structure is a minimum from a search about one site. It needn't be the lowest there, nor its charge the stable one. The cell has one defect for about 100 O, and a uniform background cancels any charge. Its O are matched to the perfect film's by the least movement, which also names any vacant site, and a distance from the defect is from the nearest of that site and its H. r²SCAN and LAK are meta-GGAs, and HSE06 is a screened hybrid. A quadrupole coupling, as NMR sees it, is C_Q = eQV_zz/h, where V_zz is the largest principal value in size of the electric field gradient at the nucleus, with the atoms at rest and no spin. η is that tensor's asymmetry, from 0 to 1, and near 1 the sign of C_Q means little. Q is 2.85783 for ²H, −25.58 for ¹⁷O, 772 for ¹¹⁵In, 107 for ⁷¹Ga and 122 for ⁶⁷Zn, in mb (Pyykkö, Mol. Phys. 116, 1328, 2018), the last good to 8%. The cores are frozen, so their polarisation is left out. The atoms described are any H, any hydroxyl's O, the nearest metal to any H on metal and, where electrons are trapped, the nearby metal or pair of metals whose spheres gain most s electrons in r²SCAN. Beside an H, those must also match the metals that hold the electrons in our DFT code. If that leaves no O or no metal, the most changed one is added, which is that within 4 Å whose 1s level the defect moves most, up or down. In, Ga and Zn count as bonded to O within 2.65, 2.35 and 2.5 Å, and to H within 2.45, 2.2 and 2.25, and H to O within 1.3.", "film's_making": "The film is modelled by 8 cubic, periodic and stoichiometric cells of 168 atoms, with no surface and no hydrogen of their own. A learned potential cooled each from a melt, at 10 K/ps from 1,900 to 700 K, in a swollen box that it then released, which left it less dense, with wider voids. r²SCAN relaxed the cells to zero pressure, though a cube keeps a shear stress of about 1 GPa, and aged them: it put a vacancy (neutral, and +2) or a proton at each O, or a hydride beside each metal atom, relaxed, undid that and relaxed again, and kept any form that was over 0.04 eV lower with no O–O or metal–metal bond. A wider search can still find lower ones. A sputtered or ALD film isn't made so, and its structure may differ.", "known_errors": "Against PySCF's r²SCAN with all electrons in 11 small molecules, the gradients at In, Ga and Zn were on average 10 to 12% too small with the usual potentials, and 2 to 4% with semicore ones, which free the next s and p shells. With either they were about 4% too small at O, and 3% too large at H. In four cells of amorphous InGaZnO₄, semicore potentials raised In's by 10%, Ga's by 9% and Zn's by 4%. No value here is corrected for that. In five defects' cells with the usual potentials, a cutoff of 600 eV or four k-points moved an element's in r²SCAN by under 1% on average. No larger cell was tried, and no second code has repeated a film.", "lab_check": "Against seven measured couplings of Zn, Ga and O in crystalline oxides and hydroxides, r²SCAN's median miss was 20%, which misses our bar of 15%, LAK's 20% and HSE06's 18%. r²SCAN's were 20 to 26% too small at three Ga, 43% at the one Zn, and up to 17% too large at three O. With semicore potentials, which we tried afterwards, its median miss was 18%. We found none at In or H, or in a film.", "series": "Quadrupole couplings: added H atoms in amorphous InGaZnO₄ of low density (4.75 g/cm³)", "cell": {"name": "cell 6, site 152", "atoms_with_no_defect": "In24 Ga24 Zn24 O96", "side_Å": 13.84, "film's_density_g/cm³": 4.75}, "charge": "−1", "hydrogen_is": "H on metal", "atoms_within_4_Å_of_the_defect_or_described_below,_by_their_numbers_in_this_cell,_xyz_in_Å": "H 168: 0.00 0.00 0.00; Ga 33: 0.69 0.28 -1.35; O 152: 1.92 -1.12 -1.67; O 156: 1.35 1.93 -1.79; O 89: -0.24 0.11 -2.95; In 19: 1.41 -2.89 -0.73; O 126: 0.42 -3.33 1.08; O 76: 1.31 -1.29 3.07", "about_this_form": ["This form came from a search for H on metal, which usually isn't the lowest at this charge: in r²SCAN a hydroxyl beside a metal–metal bond is often lower."], "nuclei": [{"nucleus": "²H of atom 168", "is": "an H on metal", "neighbours_(and_how_many_O_each_metal_has)": "Ga at 1.54 Å (3 O); nearest O at 2.78 and 2.96 Å", "C_Q_MHz": {"r²SCAN": 0.077, "LAK": 0.081, "HSE06": 0.078}, "η": {"r²SCAN": 0.03, "LAK": 0.03, "HSE06": 0.03}}, {"nucleus": "¹⁷O of atom 89", "is": "the most changed O within 4 Å", "neighbours_(and_how_many_O_each_metal_has)": "Ga at 1.86 Å (4 O), Ga at 1.86 Å (3 O), In at 2.11 Å (5 O)", "from_the_defect_Å": 2.97, "in_the_perfect_film": "Ga at 1.83 Å (4 O), Ga at 1.85 Å (4 O), In at 2.23 Å (5 O)", "moved_from_there_Å": 0.29, "in_the_perfect_film_in_r²SCAN": {"C_Q_MHz": 5.57, "η": 0.34}, "C_Q_MHz": {"r²SCAN": 4.88, "LAK": 4.45, "HSE06": 5.15}, "η": {"r²SCAN": 0.21, "LAK": 0.23, "HSE06": 0.2}}, {"nucleus": "⁷¹Ga of atom 33", "is": "the nearest metal to an H on metal", "neighbours": "O at 1.83, 1.86 and 1.89 Å; H at 1.54 Å; nearest metal Ga at 3.06 Å", "from_the_defect_Å": 1.54, "in_the_perfect_film": "O at 1.78, 1.83, 1.83 and 1.96 Å; nearest metal Ga at 2.73 Å", "moved_from_there_Å": 0.78, "in_the_perfect_film_in_r²SCAN": {"C_Q_MHz": -27.8, "η": 0.86}, "C_Q_MHz": {"r²SCAN": -29.7, "LAK": -29.3, "HSE06": -30.6}, "η": {"r²SCAN": 0.57, "LAK": 0.58, "HSE06": 0.57}}], "other_atoms_within_4_Å": {"columns": "the atom (and its neighbours), its distance from the defect in Å, C_Q in MHz in the perfect film in r²SCAN, the same here in r²SCAN, LAK and HSE06, and η here in r²SCAN", "rows": ["O 152 (InGa2) 2.78 5.55 5.26 4.82 5.51 0.60", "O 156 (In2Ga, was InGaZn) 2.96 5.27 3.64 3.29 3.89 0.83", "In 19 (5 O) 3.30 -204 -185 -182 -194 0.47", "O 126 (InGa2) 3.52 5.36 5.37 4.97 5.59 0.36", "O 76 (Ga2Zn) 3.58 3.88 3.97 3.72 4.06 0.88"]}, "run_times": ["r²SCAN ground state, with core levels and field gradients, in VASP, 2 runs (168 to 169 atoms): 967 to 1,453 s each on 16 vCPUs (Intel Xeon).", "LAK ground state, with core levels and field gradients, in VASP (169 atoms): 1,045 s on 16 vCPUs (AMD EPYC).", "HSE06 ground state, with core levels and field gradients, in VASP (169 atoms): 3,522 s on 16 vCPUs (Intel Xeon)."]}